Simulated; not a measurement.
{"formula": "Pt2ZrIn", "space_group": "Fm-3m", "property": "surface energy and work function", "of": {"face": "(1 1 0)", "termination": "Pt2ZrIn, with Pt2ZrIn at 2.34 Å beneath it as cut"}, "method": {"name": "r²SCAN on a slab", "program": "dft", "known_error": "In our r²SCAN tests, work functions were 0.2 eV too low on average and up to 0.7 (37 faces of 16 crystals), and five elements' mean surface energies within 21% of measurement; compounds' are untested."}, "notes": ["The surface stress is rough: in our test on one face of a metal, it went from 0.8 to 1.9 N/m with the mesh and the thickness.", "The cut breaks 12.9 Pt–In (2.86 Å), 12.9 Pt–Pt (3.31 Å), 12.9 Pt–Zr (2.86 Å) and 12.9 Zr–In (3.31 Å) bonds per nm², for the two new faces together.", "The slab is bare and stoichiometric. A learned potential (PET-OMat) chose its cut and starting positions, from which r²SCAN relaxed it, with its middle held. A reconstruction may have been missed, and no other thickness was tried.", "The values leave out spin–orbit coupling."], "structure": {"cell": {"a": 6.614}, "sites": [["Pt", "8c", 0.25, 0.25, 0.25], ["Zr", "4a", 0, 0, 0], ["In", "4b", 0.5, 0.5, 0.5]], "relaxed_in": "r²SCAN", "starting_structure": "a calculated one from the Materials Project", "slab": {"atoms": 28, "thickness_A": 16.4, "surface_cell": {"a": 4.68, "b": 6.61, "gamma": 90.0}}}, "values": {"surface_energy_J_per_m2": 1.28, "work_function_eV": 4.21, "tensile_surface_stress_averaged_over_directions_N_per_m": 2.5, "outer_atoms_move_out_from_slab_middle_A": {"Pt": -0.18, "Zr": -0.1, "In": 0.18}}, "ground_state": {"method": "r²SCAN", "program": "dft", "energy_above_hull_meV_per_atom": 58, "magnetic_order": "none"}, "run_times": {"this_property": ["The learned potential PET-OMat, first guess at the structure, which DFT may not use (4 atoms): 13 s on 4 vCPUs (AMD EPYC).", "The learned potential PET-OMat, screening and relaxations of candidate slabs, 3 runs (at most 112 atoms): from 28 s (1 face) to 78 s (8 faces) on 16 vCPUs, summing to 2.6 min.", "r²SCAN relaxation in a fixed cell, 4 runs (cell with vacuum, 5 steps): from 19 s (16 atoms, 64 k-points) to 42 s (32 atoms, 40 k-points) on 16 vCPUs (AMD EPYC), summing to 2.1 min.", "r²SCAN single point, 5 runs: from 16 s (16 atoms, 144 k-points, cell with vacuum) to 51 s (32 atoms, 84 k-points, cell with vacuum) on 16 vCPUs (AMD EPYC), summing to 2.9 min.", "r²SCAN single point, 3 runs (4 atoms): from 34 s (2,448 k-points) to 71 s (3,024 k-points) on 4 vCPUs (AMD EPYC), summing to 2.4 min.", "Together these used 2.2 vCPU-hours.", "These runs were for 4 cuts of its faces together."]}}